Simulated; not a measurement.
{"formula": "C18H17FO2S", "space_group": "P-1", "property": "relaxed structure and formation energy", "method": {"name": "r²SCAN+rVV10", "program": "dft", "known_error": "On molecular and organic crystals with hydrogen in our tests, none with a Hubbard U, it put 14 formation energies 0.1 eV per atom below their measured enthalpies, and made volumes 5% too small, on average. Its competing phases and elements may have used any of our builds. Put on one zero, their energies agreed within 0.13 meV per atom in nine of ten, but about one magnetic run in fifty ended in another state."}, "notes": ["The hull is built from a list of measured and predicted phases of these elements, in the same method. Most of those were relaxed by a learned potential and then loosely by DFT, which in a few left the potential's cell as it was.", "The formation energy leaves out zero-point energy, which matters with so much hydrogen.", "The cohesive energy is relative to free atoms, and not to free molecules.", "An organic compound can lie far above the hull and still keep, since its bonds change only over high barriers.", "The groups are judged by their atoms' distances, and leave out bonds to metals.", "A label such as C1 counts that element's sites, in the structure's order.", "The formation energy is relative to graphite, H₂ molecules, O₂ molecules, orthorhombic S₈ and F₂ molecules.", "Our list of phases has no other structure of this formula, so none was compared.", "In a crystal of molecules, the gap in r²SCAN+rVV10 was typically 35 to 45% narrower than by G₀W₀ in our tests."], "values": {"formation_energy_eV_per_atom": -0.157, "energy_above_hull_meV_per_atom": 199, "cohesive_energy_eV_per_atom": 4.98, "band_gap_eV": 3.56, "gap_is_direct": true, "least_direct_gap_eV": 3.56, "density_g_per_cm3": 1.44, "volume_Å3_per_atom": 9.34, "magnetic_order": "none", "covalent_groups_of_non_metals_per_formula_unit": {"C18H17FO2S": 1}, "dimensions_of_bonding": 0, "is_polar": false, "nearest_neighbours_Å": {"C–H": 1.08, "C–F": 1.35, "C–O": 1.36, "C–C": 1.37, "O–S": 1.5}, "neighbours": {"C1 and C7": "2 C at 1.37 to 1.46 Å (107 to 122° apart) and 1 S at 1.76 to 1.80 Å", "C2, C3, C14, C17 and C18": "1 H at 1.08 Å and 2 C at 1.38 to 1.39 Å (C–C–C 117 to 121°)", "C4": "1 F at 1.35 Å and 2 C at 1.38 Å", "C5, C6, C9 and C16": "3 H at 1.09 to 1.10 Å and 1 C at 1.48 to 1.50 Å", "C8, C10, C11 and C13": "3 C at 1.39 to 1.50 Å", "C12 and C15": "1 O at 1.36 to 1.38 Å and 2 C at 1.37 to 1.48 Å", "H1, H2, H3, H4, H5, H6, H7, H8, H9, H10, H11, H12, H13, H14, H15, H16 and H17": "1 C at 1.08 to 1.10 Å", "O1": "2 C at 1.36 and 1.38 Å (107° apart)", "O2": "1 S at 1.50 Å", "S": "1 O at 1.50 Å and 2 C at 1.76 and 1.80 Å", "F": "1 C at 1.35 Å"}, "lowest_mixture_of_other_formulas": [{"formula": "CH4", "space_group": "I-43m", "share_of_atoms": 0.385, "formation_energy_eV_per_atom": -0.258, "structure_is_from": "the Materials Project"}, {"formula": "C", "share_of_atoms": 0.385}, {"formula": "(H3O)F", "space_group": "Pnma", "share_of_atoms": 0.128, "formation_energy_eV_per_atom": -1.363, "structure_is_from": "the Materials Project"}, {"formula": "H2O", "space_group": "R-3", "share_of_atoms": 0.077, "formation_energy_eV_per_atom": -1.067, "structure_is_from": "the Materials Project"}, {"formula": "S", "share_of_atoms": 0.026}], "energy_above_that_mixture_meV_per_atom": 199}, "structure": {"cell": {"a": 8.114, "b": 9.013, "c": 10.839, "alpha": 93.39, "beta": 106.18, "gamma": 104.96}, "sites": [["C", "2i", 0.0221, 0.1149, 0.1445], ["C", "2i", 0.0029, 0.9997, 0.7771], ["C", "2i", 0.1165, 0.8269, 0.9194], ["C", "2i", 0.1712, 0.0518, 0.7623], ["C", "2i", 0.2645, 0.3104, 0.4435], ["C", "2i", 0.2444, 0.581, 0.6003], ["C", "2i", 0.2747, 0.3783, 0.1537], ["C", "2i", 0.2696, 0.4617, 0.3919], ["C", "2i", 0.2753, 0.4348, 0.9196], ["C", "2i", 0.2669, 0.5924, 0.4678], ["C", "2i", 0.2811, 0.4786, 0.2663], ["C", "2i", 0.2879, 0.4684, 0.0575], ["C", "2i", 0.2873, 0.7386, 0.4232], ["C", "2i", 0.2835, 0.8831, 0.9022], ["C", "2i", 0.3002, 0.6247, 0.226], ["C", "2i", 0.2899, 0.877, 0.5084], ["C", "2i", 0.3073, 0.7564, 0.3009], ["C", "2i", 0.3129, 0.9972, 0.8234], ["H", "2i", 0.1053, 0.9556, 0.2726], ["H", "2i", 0.0942, 0.7379, 0.9807], ["H", "2i", 0.1301, 0.2486, 0.4452], ["H", "2i", 0.1387, 0.4189, 0.8564], ["H", "2i", 0.1591, 0.8647, 0.5232], ["H", "2i", 0.1366, 0.6284, 0.6102], ["H", "2i", 0.2122, 0.4619, 0.6205], ["H", "2i", 0.3075, 0.2348, 0.3848], ["H", "2i", 0.3121, 0.3295, 0.9019], ["H", "2i", 0.3261, 0.868, 0.2661], ["H", "2i", 0.3251, 0.9833, 0.4665], ["H", "2i", 0.3536, 0.3286, 0.5426], ["H", "2i", 0.363, 0.5312, 0.8912], ["H", "2i", 0.366, 0.6492, 0.676], ["H", "2i", 0.3925, 0.8378, 0.9501], ["H", "2i", 0.3864, 0.8904, 0.6044], ["H", "2i", 0.442, 0.0398, 0.8082], ["O", "2i", 0.3067, 0.6186, 0.1001], ["O", "2i", 0.3623, 0.1176, 0.2153], ["S", "2i", 0.2357, 0.1775, 0.1161], ["F", "2i", 0.1974, 0.1609, 0.6841]], "relaxed_in": "r²SCAN+rVV10", "before_relaxation": {"source": "a measured one from the Crystallography Open Database", "space_group": "P-1", "cell": {"a": 8.163, "b": 9.211, "c": 10.984, "alpha": 93.09, "beta": 104.81, "gamma": 103.37}, "sites": [["C", "2i", 0.0135, 0.1154, 0.1451], ["C", "2i", 0.0146, 0.9972, 0.7793], ["C", "2i", 0.1203, 0.8246, 0.9171], ["C", "2i", 0.1807, 0.0457, 0.7664], ["C", "2i", 0.2545, 0.3039, 0.442], ["C", "2i", 0.2545, 0.57, 0.6016], ["C", "2i", 0.2609, 0.3697, 0.1545], ["C", "2i", 0.263, 0.4533, 0.3911], ["C", "2i", 0.2644, 0.4258, 0.9244], ["C", "2i", 0.2669, 0.5822, 0.4676], ["C", "2i", 0.2692, 0.4687, 0.2666], ["C", "2i", 0.2739, 0.4571, 0.0603], ["C", "2i", 0.2842, 0.7238, 0.4216], ["C", "2i", 0.2847, 0.8775, 0.9005], ["C", "2i", 0.2872, 0.61, 0.2259], ["C", "2i", 0.2909, 0.8623, 0.5049], ["C", "2i", 0.2966, 0.7392, 0.2996], ["C", "2i", 0.3164, 0.9888, 0.8246], ["H", "2i", 0.0773, 0.9604, 0.2621], ["H", "2i", 0.0996, 0.7484, 0.9703], ["H", "2i", 0.1354, 0.2603, 0.4472], ["H", "2i", 0.1458, 0.4205, 0.8722], ["H", "2i", 0.1788, 0.8511, 0.5251], ["H", "2i", 0.1852, 0.6368, 0.6222], ["H", "2i", 0.1979, 0.4661, 0.609], ["H", "2i", 0.2858, 0.2359, 0.3851], ["H", "2i", 0.2929, 0.3297, 0.91], ["H", "2i", 0.3108, 0.834, 0.2681], ["H", "2i", 0.3131, 0.9508, 0.4601], ["H", "2i", 0.3369, 0.3183, 0.5267], ["H", "2i", 0.3484, 0.5064, 0.9012], ["H", "2i", 0.3724, 0.5994, 0.6605], ["H", "2i", 0.3775, 0.8363, 0.9422], ["H", "2i", 0.3852, 0.8748, 0.5835], ["H", "2i", 0.4297, 0.0248, 0.8131], ["O", "2i", 0.2912, 0.6045, 0.101], ["O", "2i", 0.3459, 0.1126, 0.2142], ["S", "2i", 0.2258, 0.1745, 0.118], ["F", "2i", 0.2105, 0.1542, 0.6912]]}}, "measured": ["Measured at 173 K: a = 8.163 Å, b = 9.211 Å, c = 10.984 Å, α = 93.09°, β = 104.81° and γ = 103.37° (Seo et al., Acta Crystallographica E, 2011; COD 2231717). The relaxed volume is 5.6% smaller. In the measured cell, the relaxed fractional coordinates put every atom but H within 0.17 Å of its measured place, and every H within 0.50 Å. A measured place of H is often rough, above all where it was found with X-rays, which hardly see H and put it too near the atom that it is bonded to."], "notes_on_the_results": {"notes": ["DFT reaches this structure both by itself and after a learned potential has taken the relaxation's first steps. No distortion of lower symmetry was looked for, except any that an order of spins or orbitals brings, so the crystal may be unstable against one.", "Its volume ends 6% smaller than in the measured structure from which it began. The calculation leaves out thermal and zero-point expansion.", "The strongest bonds, judged by their lengths, form separate C₁₈H₁₇O₂SF groups, and the shortest contact between those is H–H at 2.15 Å. Between atoms other than H it is C–F at 3.12 Å.", "No moments survive from a start with parallel spins.", "The band gap is direct, at the zone-boundary point k = (−0.5, 0.5, 0.5). The valence bands are as high at a point near k = (0.27, −0.49, 0.38), to within 0.01 eV. Here k is in the reciprocal axes of the conventional cell."]}, "run_times": {"relaxation_and_ground_state": ["The learned potential PET-MAD, first guess at the structure, which DFT may not use (78 atoms): 57 s on 4 vCPUs (AMD EPYC).", "r²SCAN+rVV10 single point, 2 runs (78 atoms, 18 k-points, spin-polarised): 19 to 22 s each on 16 vCPUs (AMD EPYC).", "r²SCAN+rVV10 relaxation, 3 runs (78 atoms): from 30 s (12 k-points, 14 steps) to 49 s (18 k-points, 15 steps) on 16 vCPUs, summing to 1.9 min.", "r²SCAN+rVV10 single point with band energies, 2 runs (78 atoms, 18 k-points): 24 s (bands at 48 k-points) and 29 s (bands at 70 k-points) on 16 vCPUs (AMD EPYC).", "Together these used 58 vCPU-minutes."]}}